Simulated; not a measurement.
{"formula": "Na2SiO3", "space_group": "Cmc2_1", "property": "relaxed structure and ground state", "method": {"name": "MS2", "program": "VASP 6.6.1", "in_general": "The crystal is relaxed with density functional theory in VASP, a plane-wave PAW code, using MS2, a meta-GGA functional, with spin. DFT starts from a learned potential's guess (PET-MAD or PET-OMat) where that lies near the starting structure, and from the starting structure too where the guess goes far. A few collinear magnetic orders are tried wherever a moment survives, and the relaxation keeps the starting symmetry unless such an order lowers it. All this is at 0 K, for perfectly ordered crystals, without zero-point energy, spin–orbit coupling, a Hubbard U or long-range dispersion forces. VASP gives the energies, forces and stresses, and our own optimiser moves the atoms and the cell, with the stress corrected for the finite cutoff. In our tests, runs on one structure settled in states up to 0.17 eV per atom apart, and volumes were up to 8% too small."}, "structure": {"cell": {"a": 10.5, "b": 6.075, "c": 4.786}, "sites": [["Na", "8b", 0.1654, 0.1601, 0], ["Si", "4a", 0, 0.3424, 0.462], ["O", "4a", 0, 0.4126, 0.1215], ["O", "8b", 0.1301, 0.2121, 0.5187]], "relaxed_in": "MS2", "starting_structure": "a measured one from the Crystallography Open Database", "before_relaxation": {"space_group": "Cmc2_1", "cell": {"a": 10.43, "b": 6.02, "c": 4.81}, "sites": [["Na", "8b", 0.166, 0.161, 0], ["Si", "4a", 0, 0.334, 0.437], ["O", "4a", 0, 0.423, 0.105], ["O", "8b", 0.13, 0.214, 0.5]]}}, "values": {"volume_Å3_per_atom": 12.72, "density_g_per_cm3": 2.66, "formation_energy_eV_per_atom": -2.391, "band_gap_eV": 4.33, "least_direct_gap_eV": 4.62, "magnetic_order": "none"}, "measured": ["Measured at an unlisted temperature: a = 10.430 Å, b = 6.020 Å and c = 4.810 Å (Grund and Pizy, Acta Crystallographica 5, 837, 1952; COD 2310858). The relaxed volume is 1.1% larger. In the measured cell, the relaxed fractional coordinates put every atom within 0.08 Å of its measured place."], "notes_on_the_results": {"notes": ["Relaxed Na₂SiO₃: space group Cmc2_1, 12 atoms in the primitive cell, 12.72 Å³ per atom, 2.66 g/cm³", "Neighbours: Na has 5 O at 2.29 to 2.53 Å [distorted NaO₅ trigonal bipyramid]. Si has 4 O (2 at 1.60, 1 at 1.67 and 1 at 1.68 Å) [SiO₄ tetrahedron, angles 102 to 117°]. O1 has 2 Si at 1.67 and 1.68 Å (132° apart) and 2 Na at 2.39 Å. O2 has 1 Si at 1.60 Å and 4 Na (2 at 2.29, 1 at 2.35 and 1 at 2.53 Å). The shortest Na–Si distance is 3.02 Å, Si–Si 3.07 Å and Na–Na 3.08 Å.", "Formation energy: −2.391 eV per atom, from bcc Na (space group Im-3m), Si (space group Fd-3m) and O₂ molecules.", "Magnetism: no moments survive from a start with parallel spins.", "Band gap (MS2): 4.33 eV, indirect, from the zone-boundary point k = (0, 0, 0.5) to Γ. The least direct gap is 4.62 eV, at Γ. Here k is in the reciprocal axes of the conventional cell."]}, "run_times": {"this_calculation": ["VASP, MS2 single point, 2 runs (12 atoms): 2.1 min (120 k-points) and 2.4 min (36 k-points, spin-polarised, light settings) on 4 vCPUs.", "The learned potential PET-OMat, finite-difference Hessian to precondition DFT's relaxation (12 atoms): 9 s on 4 vCPUs (AMD EPYC).", "VASP, MS2 relaxation (12 atoms, 36 k-points, 3 steps): 3.7 min on 4 vCPUs (AMD EPYC).", "VASP, MS2 single point with band energies (12 atoms, 72 k-points, bands at 100 k-points): 6.2 min on 4 vCPUs (Intel Xeon).", "Together these used 58 vCPU-minutes."]}}